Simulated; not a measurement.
{"series": "Capture at the levels of S_O in monoclinic HfO₂", "what_changes": "the charge", "about": "These values are gathered from the members' own records, and the series may have further members that aren't given here. A pair of members is compared in the methods that have both. The methods disagree on it if two put it in opposite orders, each by more than any stated margin, and it's otherwise too close to tell if one is within that margin. Signs are counted likewise. A percentage is null where the mean size is within the margin. Agreement between methods doesn't show that they're right.", "quantities": [{"quantity": "the level above the valence band, in eV", "methods_and_checks": ["DFT, in supercells of 120 to 224 sites, with the screened hybrid HSE06, r²SCAN with 1/ε∞ of exact exchange (DD-r²SCAN), the middle-range hybrid HISS and plain r²SCAN. Each has its own band edges and its own curves, along the line between the two charges' minima. A small v is a vacancy. HSE06's levels passed their lab check, missing 55 measured ones, mostly in Si, Ge and GaN, by 0.13 eV on average (10% of the gap), while HISS's and r²SCAN's failed it. HSE06's differences within a host missed by 0.14 eV, nearly their own mean size, its only three in oxides were about 0.4 eV too shallow, and no gate oxide or silicon nitride was checked."], "members": [{"member": "(+8/+7)", "note": "It lies on site 2 of O's 2 kinds (3 Hf at a mean 2.08 Å in the crystal). +7 is never the stable charge. Its own record has further notes. In S_O(+8), S has left its site. In S_O(+7), S has left its site. The search for starts, in HSE06 or r²SCAN, met a state well under its own lowest S_O(+8), at this charge or another, in which the host had rearranged further or another defect had formed. That state wasn't taken as a start.", "HSE06": 1.34, "DD-r²SCAN": 1.78, "HISS": 1.94, "r²SCAN": 0.39}, {"member": "(+5/+4)", "note": "It lies on site 2 of O's 2 kinds (3 Hf at a mean 2.08 Å in the crystal). +5 is never the stable charge. Its own record has further notes. In S_O(+5), S has left its site. In S_O(+4), S has left its site. It's outside the gap in r²SCAN. The search for starts, in HSE06 or r²SCAN, met a state well under its own lowest S_O(+4), at this charge or another, in which the host had rearranged further or another defect had formed. That state wasn't taken as a start.", "HSE06": 0.32, "DD-r²SCAN": 0.72, "HISS": 0.71, "r²SCAN": -0.31}, {"member": "(+4/+3)", "note": "It lies on site 2 of O's 2 kinds (3 Hf at a mean 2.08 Å in the crystal). +3 is never the stable charge. Its own record has further notes. In S_O(+4), S has left its site. In S_O(+3), S has left its site. The search for starts, in HSE06 or r²SCAN, met a state well under its own lowest S_O(+4), at this charge or another, in which the host had rearranged further or another defect had formed. That state wasn't taken as a start.", "HSE06": 2.09, "DD-r²SCAN": 2.45, "HISS": 2.73, "r²SCAN": 1.1}, {"member": "(+3/+2)", "note": "It lies on site 2 of O's 2 kinds (3 Hf at a mean 2.08 Å in the crystal). +3 is never the stable charge. Its own record has further notes. In S_O(+3), S has left its site. In S_O(+2), S has left its site.", "HSE06": 0.89, "DD-r²SCAN": 1.3, "HISS": 1.31}, {"member": "(+2/+1)", "note": "It lies on site 2 of O's 2 kinds (3 Hf at a mean 2.08 Å in the crystal). +1 is never the stable charge. Its own record has further notes. In S_O(+2), S has left its site. In S_O(+1), S has left its site.", "HSE06": 2.53, "DD-r²SCAN": 2.87, "HISS": 3.13, "r²SCAN": 1.57}, {"member": "(+1/0)", "note": "It lies on site 2 of O's 2 kinds (3 Hf at a mean 2.08 Å in the crystal). +1 is never the stable charge. Its own record has further notes. In S_O(+1), S has left its site.", "HSE06": 1.55, "DD-r²SCAN": 1.95, "HISS": 2.01, "r²SCAN": 0.88}, {"member": "(0/-1)", "note": "It lies on site 2 of O's 2 kinds (3 Hf at a mean 2.08 Å in the crystal). It's outside the gap in r²SCAN.", "HSE06": 5.59, "DD-r²SCAN": 6.1, "HISS": 6.35, "r²SCAN": 4.7}]}, {"quantity": "the mean of the two charges' relaxation energies, in eV", "methods_and_checks": ["DFT, in supercells of 120 to 224 sites, with the screened hybrid HSE06, r²SCAN with 1/ε∞ of exact exchange (DD-r²SCAN), the middle-range hybrid HISS and plain r²SCAN. Each has its own band edges and its own curves, along the line between the two charges' minima. A small v is a vacancy. These missed their lab check: 20 in HSE06, mostly in GaN, were too large by 0.17 eV on average (53% of their mean), as an offset and not a factor, though changes within a host were good to 28%."], "members": [{"member": "(+8/+7)", "note": "It lies on site 2 of O's 2 kinds (3 Hf at a mean 2.08 Å in the crystal). +7 is never the stable charge. Its own record has further notes. In S_O(+8), S has left its site. In S_O(+7), S has left its site. r²SCAN's rests on an extended curve.", "HSE06": 2.85, "HISS": 3.02}, {"member": "(+5/+4)", "note": "It lies on site 2 of O's 2 kinds (3 Hf at a mean 2.08 Å in the crystal). +5 is never the stable charge. Its own record has further notes. In S_O(+5), S has left its site. In S_O(+4), S has left its site. r²SCAN's rests on an extended curve.", "HSE06": 1.27, "DD-r²SCAN": 1.34, "r²SCAN": 1.13}, {"member": "(+4/+3)", "note": "It lies on site 2 of O's 2 kinds (3 Hf at a mean 2.08 Å in the crystal). +3 is never the stable charge. Its own record has further notes. In S_O(+4), S has left its site. In S_O(+3), S has left its site.", "HSE06": 2.24, "DD-r²SCAN": 2.36, "HISS": 2.56, "r²SCAN": 1.97}, {"member": "(+3/+2)", "note": "It lies on site 2 of O's 2 kinds (3 Hf at a mean 2.08 Å in the crystal). +3 is never the stable charge. Its own record has further notes. In S_O(+3), S has left its site. In S_O(+2), S has left its site. r²SCAN's rests on an extended curve.", "HSE06": 1.32, "DD-r²SCAN": 1.42, "HISS": 1.52, "r²SCAN": 1.08}, {"member": "(+2/+1)", "note": "It lies on site 2 of O's 2 kinds (3 Hf at a mean 2.08 Å in the crystal). +1 is never the stable charge. Its own record has further notes. In S_O(+2), S has left its site. In S_O(+1), S has left its site.", "HSE06": 2.31, "DD-r²SCAN": 2.42, "HISS": 2.57, "r²SCAN": 2.09}, {"member": "(+1/0)", "note": "It lies on site 2 of O's 2 kinds (3 Hf at a mean 2.08 Å in the crystal). +1 is never the stable charge. Its own record has further notes. In S_O(+1), S has left its site.", "HSE06": 1.24, "DD-r²SCAN": 1.29, "HISS": 1.36, "r²SCAN": 1.05}, {"member": "(0/-1)", "note": "It lies on site 2 of O's 2 kinds (3 Hf at a mean 2.08 Å in the crystal). HSE06's, DD-r²SCAN's, HISS's and r²SCAN's rest on an extended curve.", "HSE06": 0.76, "DD-r²SCAN": 0.88, "HISS": 0.9}]}, {"quantity": "the classical barrier to capturing an electron, in eV, where the level is in the gap and the curves give one under 2.5", "methods_and_checks": ["DFT, in supercells of 120 to 224 sites, with the screened hybrid HSE06, r²SCAN with 1/ε∞ of exact exchange (DD-r²SCAN), the middle-range hybrid HISS and plain r²SCAN. Each has its own band edges and its own curves, along the line between the two charges' minima. A small v is a vacancy. These missed their lab check: half of 16 in HSE06 were 0.12 to 2.3 eV where the measured activation energy is under 0.09, so a high one doesn't show that the real capture is slow."], "members": [{"member": "(+8/+7)", "note": "It lies on site 2 of O's 2 kinds (3 Hf at a mean 2.08 Å in the crystal). +7 is never the stable charge. Its own record has further notes. In S_O(+8), S has left its site. In S_O(+7), S has left its site. HSE06's, DD-r²SCAN's and HISS's rest on an extended curve.", "HSE06": 0.01, "DD-r²SCAN": 0.03, "HISS": 0.0}, {"member": "(+5/+4)", "note": "It lies on site 2 of O's 2 kinds (3 Hf at a mean 2.08 Å in the crystal). +5 is never the stable charge. Its own record has further notes. In S_O(+5), S has left its site. In S_O(+4), S has left its site. HSE06's is over 2.5."}, {"member": "(+4/+3)", "note": "It lies on site 2 of O's 2 kinds (3 Hf at a mean 2.08 Å in the crystal). +3 is never the stable charge. Its own record has further notes. In S_O(+4), S has left its site. In S_O(+3), S has left its site. In HSE06 and HISS the carrier moves to other atoms on the way to the conduction band, and the curves follow it."}, {"member": "(+3/+2)", "note": "It lies on site 2 of O's 2 kinds (3 Hf at a mean 2.08 Å in the crystal). +3 is never the stable charge. Its own record has further notes. In S_O(+3), S has left its site. In S_O(+2), S has left its site. HSE06's is over 2.5."}, {"member": "(+2/+1)", "note": "It lies on site 2 of O's 2 kinds (3 Hf at a mean 2.08 Å in the crystal). +1 is never the stable charge. Its own record has further notes. In S_O(+2), S has left its site. In S_O(+1), S has left its site. HSE06's is 0.1 to 0.3, by where the extension begins. r²SCAN's rests on an extended curve."}, {"member": "(+1/0)", "note": "It lies on site 2 of O's 2 kinds (3 Hf at a mean 2.08 Å in the crystal). +1 is never the stable charge. Its own record has further notes. In S_O(+1), S has left its site."}, {"member": "(0/-1)", "note": "It lies on site 2 of O's 2 kinds (3 Hf at a mean 2.08 Å in the crystal). HSE06's, DD-r²SCAN's and HISS's rest on an extended curve.", "DD-r²SCAN": 0.03}]}, {"quantity": "the classical barrier to capturing a hole, in eV, where the level is in the gap and the curves give one under 2.5", "methods_and_checks": ["DFT, in supercells of 120 to 224 sites, with the screened hybrid HSE06, r²SCAN with 1/ε∞ of exact exchange (DD-r²SCAN), the middle-range hybrid HISS and plain r²SCAN. Each has its own band edges and its own curves, along the line between the two charges' minima. A small v is a vacancy. These missed their lab check: half of 16 in HSE06 were 0.12 to 2.3 eV where the measured activation energy is under 0.09, so a high one doesn't show that the real capture is slow."], "members": [{"member": "(+8/+7)", "note": "It lies on site 2 of O's 2 kinds (3 Hf at a mean 2.08 Å in the crystal). +7 is never the stable charge. Its own record has further notes. In S_O(+8), S has left its site. In S_O(+7), S has left its site."}, {"member": "(+5/+4)", "note": "It lies on site 2 of O's 2 kinds (3 Hf at a mean 2.08 Å in the crystal). +5 is never the stable charge. Its own record has further notes. In S_O(+5), S has left its site. In S_O(+4), S has left its site.", "DD-r²SCAN": 0.09}, {"member": "(+4/+3)", "note": "It lies on site 2 of O's 2 kinds (3 Hf at a mean 2.08 Å in the crystal). +3 is never the stable charge. Its own record has further notes. In S_O(+4), S has left its site. In S_O(+3), S has left its site.", "HSE06": 0.06, "DD-r²SCAN": 0.02, "HISS": 0.04}, {"member": "(+3/+2)", "note": "It lies on site 2 of O's 2 kinds (3 Hf at a mean 2.08 Å in the crystal). +3 is never the stable charge. Its own record has further notes. In S_O(+3), S has left its site. In S_O(+2), S has left its site. DD-r²SCAN's rests on an extended curve.", "HSE06": 0.03, "DD-r²SCAN": 0.0, "HISS": 0.0}, {"member": "(+2/+1)", "note": "It lies on site 2 of O's 2 kinds (3 Hf at a mean 2.08 Å in the crystal). +1 is never the stable charge. Its own record has further notes. In S_O(+2), S has left its site. In S_O(+1), S has left its site.", "HSE06": 0.01, "DD-r²SCAN": 0.03, "HISS": 0.03, "r²SCAN": 0.04}, {"member": "(+1/0)", "note": "It lies on site 2 of O's 2 kinds (3 Hf at a mean 2.08 Å in the crystal). +1 is never the stable charge. Its own record has further notes. In S_O(+1), S has left its site.", "r²SCAN": 0.0}, {"member": "(0/-1)", "note": "It lies on site 2 of O's 2 kinds (3 Hf at a mean 2.08 Å in the crystal). HSE06's is over 2.5."}]}]}